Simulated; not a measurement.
{"formula": "Au2In2Se3S", "space_group": "C2", "property": "effective masses", "method": {"name": "r²SCAN+rVV10 without spin–orbit coupling or phonons, as the bare bands' conductivity masses, averaged over each edge's carriers at 300 K", "program": "The DFT code and BoltzTraP2 26.3.1", "known_error": "In our tests against HSE06 with spin–orbit coupling, r²SCAN's mean masses were 8% off for the electrons of 12 semiconductors and 13% off for the holes of nine, which were mostly too light."}, "notes": ["A carrier's mass is the harmonic mean over directions.", "The distance to the next band is the least at one k-point, among the states within 0.1 eV of the edge.", "Spin–orbit coupling on its heavy atoms can change the masses markedly.", "Coordinates of k are in the reciprocal axes of the conventional cell.", "The remaining notes are on the crystal's structure and ground state.", "The gap in r²SCAN+rVV10 is typically 20 to 30% too narrow, by our tests.", "With spin–orbit coupling a gap in r²SCAN+rVV10 is usually too narrow, so it needn't be nearer the real one than the gap without."], "caution": "The crystal's structure or ground state is in some doubt; see the notes after the results.", "values": {"electron_mass_mₑ": 0.42, "electron_masses_by_direction_mₑ": {"at 10° from the normal to the bc plane": 0.27, "along b": 0.36, "at 10° from c": 1.4}, "electron_density_of_states_mass_mₑ": 0.67, "effective_density_of_conduction_states_at_300_K_per_cm3": 1.4e+19, "conduction_bottom_at": "Γ", "distance_to_the_next_conduction_band_eV": 0.65, "hole_mass_mₑ": 1.3, "hole_masses_by_direction_mₑ": {"at 12° from c": 0.76, "at 12° from the normal to the bc plane": 1.8, "along b": 2.0}, "hole_density_of_states_mass_mₑ": 4.6, "effective_density_of_valence_states_at_300_K_per_cm3": 2.5e+20, "valence_top_at": "near k = (0.65, 0.29, −0.38)", "distance_to_the_next_valence_band_eV": 0.11}, "structure": {"cell": {"a": 12.524, "b": 6.088, "c": 6.197, "beta": 118.8}, "sites": [["Au", "4c", 0.1295, 0, 0.6977], ["In", "4c", 0.1294, 0.489, 0.3454], ["Se", "2a", 0, 0.2223, 0], ["Se", "4c", 0.269, 0.3067, 0.778], ["S", "2b", 0, 0.7012, 0.5]], "relaxed_in": "r²SCAN+rVV10", "starting_structure": "a calculated one from the Open Quantum Materials Database"}, "ground_state": {"method": "r²SCAN+rVV10", "program": "dft", "energy_above_hull_meV_per_atom": 67, "magnetic_order": "none"}, "notes_on_the_results": {"notes": ["The remaining notes are on the crystal's structure and ground state.", "The crystal's relaxation moved far from the starting structure."]}, "run_times": {"this_property": ["r²SCAN+rVV10 single point with band energies, 3 runs (8 atoms, 48 k-points): from 12 s (bands at 2 k-points) to 35 s (bands at 72 k-points) on 4 vCPUs (AMD EPYC), summing to 61 s.", "r²SCAN+rVV10 single point with band energies, 4 runs (8 atoms, 48 k-points): from 20 s to 24 s (both of those: bands at 320 k-points) on 16 vCPUs (AMD EPYC), summing to 89 s.", "BoltzTraP2, band interpolation and Boltzmann transport (8 atoms, 3 bands, 597 irreducible k-points): 36 s on 4 vCPUs (AMD EPYC).", "Together these used 30 vCPU-minutes."]}}